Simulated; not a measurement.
{"step": "SiH3SiH* → SiH3* + SiH*", "face": "tetragonal WSi₂(112)", "about": "Part of a network of reactions for the thermal atomic layer deposition of WSi2 on itself. The slab was cut from the crystal at rev-vdW-DF2's lattice (a = 3.226, c = 7.858 Å), and is 8.4 Å thick, with its lowest 57% of atoms held and Si outermost. In rev-vdW-DF2 it had the lowest surface energy of 19 endings of 9 low-index faces that aren't polar, each in its smallest cell, at chemical potentials midway between those of the film's equilibria with its two neighbouring solids. In rev-vdW-DF2's tests of this slab with Cl, CO and an adatom, a finer k-mesh than the energies' moved an energy of adsorption by up to 0.005 eV (0.3%), a wider cell (where the site was the same) by 0.04 eV (2.4%), and more held layers by 0.09 eV (5.5%), where the percentages are of those energies' mean size. Its outer atoms shift off their symmetric places, in patterns that lie within 0.02 eV a cell of one another. The film is taken to be this form of the crystal, though it may grow in another, or be amorphous.", "method": "Plane-wave PAW DFT in our DFT code. rev-vdW-DF2 made the structures and vibrations, from starts that learned potentials proposed, and r²SCAN+rVV10, optB88-vdW and RPBE are single points on those structures. optB88-vdW is close kin to rev-vdW-DF2, so their agreement shows little, and RPBE has no dispersion, so it binds large fragments too weakly. A star marks what is adsorbed. Each fragment is alone in its cell on a clean face, where a film that grows is crowded and rough. Energies are electronic, with no zero-point energy unless they say so. The slab is W24Si60, with its lowest 48 atoms held, in a cell of 1.24 nm² by 25 Å, with a dipole correction. Its k-mesh is 2×2 shifted for structures and 3×3 for energies, which are extrapolated from a Gaussian smearing of 0.2 eV. Each energy had a search for lower electronic states. rev-vdW-DF2's also tested for a magnet, and the other methods have spin only where it found one. Wavenumbers are with the slab held still, so by the reduced mass the stretch of a bond to one of its atoms is too low, by up to about half where that atom is much the lighter. Reactants and products are each at their lowest found, and apart, from runs that aren't among those timed here. Atoms count as bonded within 1.22 times the sum of their covalent radii plus 0.1 Å, and hollows of different stacking aren't told apart.", "search": "The learned potential PET-MAD began 18 scans and 40 guesses with the bonds half made, and refined the lowest, which it also tried at 24 other places. Another learned potential climbed from 32 copies of the lowest tops. DFT tried 3 of the lowest paths, and a lower one may exist. Moves between sites and conformers are taken to be faster than the step. One calculator jumped between all these structures, which is the likely cause of any warning on its trajectory's energy.", "known_errors": ["Against 15 barriers of small molecules on Ru, Rh, Ir and NiAl, derived from measurements (three are those of functionals that match molecular beams, one of them RPBE), the mean absolute error was 0.41 eV (46% of the mean size) in rev-vdW-DF2, 0.50 (55%) in r²SCAN+rVV10, 0.35 (39%) in optB88-vdW and 0.16 (18%) in RPBE. On average rev-vdW-DF2 put the 7 from the gas 0.56 eV (77%) too low, the 5 splittings on the surface 0.29 eV (31%) too low and the 3 recombinations 0.28 eV (22%) too high. In rev-vdW-DF2, 29 differences between them of over 0.2 eV (0.87 on average) were 58% off, and 86% had the right sign. So rev-vdW-DF2 missed our pass mark (0.2 eV and 25%, with differences under 50% off and 85% right in sign). RPBE met it. Trends between faces are barely tested. No measured case had a halogen, a precursor or a large ligand, or was on Mo or a silicide.", "A random 162 steps were searched again on PET-MAD alone, about three times as hard and from another seed. In rev-vdW-DF2 its top was over 0.1 eV lower (about 14% of a typical barrier) in 24, and that much higher in 11. Only 10 of the lower ones were converged saddles that lead to the products, and those were at most 0.5 eV lower.", "As a test of the program alone, VASP made r²SCAN+rVV10 single points on the same structures for 1099 steps of smaller fragments without spin. Its barriers differed from our DFT code's by a mean 0.004 eV (0.6% of their mean size), and by at most 0.03."], "outcome": "The top is a saddle that was converged on DFT's forces, with a negative curvature along its mode. DFT relaxations from its two sides gave the structures before and after it. Those could stop at 0.05 eV/Å, so either may be a shelf and no true minimum.", "top_above_the_reactants_eV": {"rev-vdW-DF2": 0.63, "r²SCAN+rVV10": 0.73, "optB88-vdW": 0.69, "RPBE": 0.64, "range": "0.10 eV, 15% of their mean size (0.10 eV without RPBE)"}, "reaction_energy_eV": {"rev-vdW-DF2": -0.3, "r²SCAN+rVV10": -0.36, "optB88-vdW": -0.3, "RPBE": -0.33, "range": "0.06 eV, 19% of their mean size (0.06 eV without RPBE)", "signs": "agree"}, "rates": {"about": "By transition-state theory, at kT/h over the highest in free energy of the top and the two sides, with no tunnelling, diffusion or count of equivalent paths. Where two fragments meet, a constant is per site, and is to be multiplied by both coverages. The adsorbate's atoms vibrate harmonically on a rigid slab, with imaginary modes and those under 50 cm⁻¹ raised to that, which understates the entropy of what is loosely bound.", "°C": [200, 300, 400], "forward": {"rev-vdW-DF2_zero_point_change_to_the_top_eV": -0.05, "rev-vdW-DF2_prefactor_over_the_top_at_300_°C_per_s": "2.7e+12", "log10_rate_constant_per_s": {"rev-vdW-DF2": [6.2, 7.4, 8.1], "r²SCAN+rVV10": [5.1, 6.4, 7.3], "optB88-vdW": [5.6, 6.8, 7.7], "RPBE": [6.0, 7.2, 8.0], "range": [1.1, 1.0, 0.8], "range_without_RPBE": [1.1, 1.0, 0.8]}}, "backward": {"rev-vdW-DF2_zero_point_change_to_the_top_eV": -0.04, "rev-vdW-DF2_prefactor_over_the_top_at_300_°C_per_s": "4.1e+12", "log10_rate_constant_per_s": {"rev-vdW-DF2": [3.1, 4.8, 5.9], "r²SCAN+rVV10": [1.4, 3.4, 4.8], "optB88-vdW": [2.5, 4.3, 5.5], "RPBE": [2.6, 4.4, 5.6], "range": [1.7, 1.4, 1.1], "range_without_RPBE": [1.7, 1.4, 1.1]}}}, "in_rev-vdW-DF2": {"apart": {"SiH3SiH*": "Si to 1 Si and 1 W", "SiH3*": "Si to 1 Si", "SiH*": "Si to 2 Si and 1 W"}, "along_the_path": {"before": {"eV_against_the_top_on_the_structures_mesh": -0.57, "parting_Si1–Si3_Å": 2.35, "bonded": "Si to 1 Si and 1 W"}, "top": {"eV_against_the_top_on_the_structures_mesh": 0.0, "parting_Si1–Si3_Å": 2.6, "bonded": "Si to 2 Si and 1 W; Si to 1 Si"}, "after": {"eV_against_the_top_on_the_structures_mesh": -1.02, "parting_Si1–Si3_Å": 3.79, "bonded": "Si to 2 Si and 1 W; Si to 1 Si"}}, "at_the_top": {"bonds_to_the_slab_Å": {"Si1–Si(s)": [2.5, 2.67], "Si1–W(s)": [2.57], "Si3–Si(s)": [2.6]}, "own_bonds_Å": {"Si1–H2": 1.52, "Si1–Si3": 2.6, "Si3–H4": 1.5, "Si3–H5": 1.51, "Si3–H6": 1.5}, "bader_charge_e": -0.06, "bader_charges_e": {"Si1": 0.62, "H2": -0.63, "Si3": 1.85, "H4": -0.64, "H5": -0.63, "H6": -0.62}, "work_function_eV": {"clean": 4.63, "with_it": 4.75}, "d_band_centre_of_the_bonded_atoms_when_clean_eV": -0.31, "largest_move_of_a_slab_atom_Å": 0.24, "wavenumbers_cm-1": "135i 62 82 147 192 236 266 424 434 517 626 817 862 929 1963 2030 2096 2129", "structure_Å": "Si1 0.00 0.00 1.32; H2 -1.14 0.80 1.93; Si3 -0.44 -2.26 2.53; H4 0.87 -2.96 2.43; H5 -1.50 -3.33 2.66; H6 -0.55 -1.52 3.83; W(s) -0.02 -0.22 -1.24; Si(s) -1.30 -1.97 0.09; Si(s) 1.88 1.19 0.19"}}, "run_times": ["a search for a fragment's poses with the learned potential PET-MAD (90 atoms): 206 s on 16 vCPUs (AMD EPYC).", "a search for a step's saddles with the learned potential PET-MAD (90 atoms): 1,333 s on 16 vCPUs (AMD EPYC).", "rev-vdW-DF2 search for a saddle and its ends in our DFT code, with the learned potential PET-MAD choosing the steps, 2 runs (90 atoms): 611 to 632 s each on 16 vCPUs (AMD EPYC).", "rev-vdW-DF2 relaxation of a slab in our DFT code (84 atoms): 26 s on 16 vCPUs (AMD EPYC).", "rev-vdW-DF2 single point on a slab in our DFT code, with a search for lower electronic states, 3 runs (84 to 90 atoms): 16 to 277 s each on 16 vCPUs (AMD EPYC).", "r²SCAN+rVV10 single point on a slab in our DFT code, with a search for lower electronic states, 2 runs (84 to 90 atoms): 82 to 159 s each on 16 vCPUs (AMD EPYC).", "optB88-vdW single point on a slab in our DFT code, with a search for lower electronic states, 2 runs (84 to 90 atoms): 29 to 50 s each on 16 vCPUs (AMD EPYC).", "RPBE single point on a slab in our DFT code, with a search for lower electronic states, 2 runs (84 to 90 atoms): 19 to 43 s each on 16 vCPUs (AMD EPYC).", "searches for saddles and their ends with a learned potential, and not DFT (90 atoms): 25 s on one shared H100.", "rev-vdW-DF2 force constants of an adsorbate by finite differences in our DFT code (90 atoms): 348 s on 16 vCPUs (AMD EPYC)."]}